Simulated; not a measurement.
{"formula": "K2BaCd2H8", "space_group": "R-3m", "property": "effective masses", "method": {"name": "r²SCAN without spin–orbit coupling or phonons, as the bare bands' conductivity masses, averaged over each edge's carriers at 300 K", "program": "The DFT code and BoltzTraP2 26.3.1", "known_error": "In our tests against HSE06 with spin–orbit coupling, r²SCAN's mean masses were 8% off for the electrons of 12 semiconductors and 13% off for the holes of nine, which were mostly too light."}, "notes": ["A carrier's mass is the harmonic mean over directions.", "The distance to the next band is the least at one k-point, among the states within 0.1 eV of the edge.", "Coordinates of k are in the reciprocal axes of the conventional cell.", "The remaining notes are on the crystal's structure and ground state.", "The gap in r²SCAN is typically 20 to 30% too narrow, by our tests."], "values": {"electron_mass_mₑ": 0.86, "electron_masses_by_direction_mₑ": {"in the ab plane": 0.61, "along c": 5.1}, "electron_density_of_states_mass_mₑ": 1.8, "effective_density_of_conduction_states_at_300_K_per_cm3": 6e+19, "conduction_bottom_at": "zone-boundary point k = (0, 0, 1.5)", "distance_to_the_next_conduction_band_eV": 0.0, "hole_mass_mₑ": 2.0, "hole_masses_by_direction_mₑ": {"in the ab plane": 1.6, "along c": 3.2}, "hole_density_of_states_mass_mₑ": 8.3, "effective_density_of_valence_states_at_300_K_per_cm3": 6e+20, "valence_top_at": "near k = (0.18, 0.18, 0)", "distance_to_the_next_valence_band_eV": 0.25}, "structure": {"cell": {"a": 5.773, "c": 22.245}, "sites": [["K", "6c", 0, 0, 0.2024], ["Ba", "3a", 0, 0, 0], ["Cd", "6c", 0, 0, 0.4079], ["H", "6c", 0, 0, 0.3249], ["H", "18h", 0.1599, 0.8401, 0.0995]], "relaxed_in": "r²SCAN", "starting_structure": "a calculated one, made by putting other elements into a structure from the Materials Project or the Crystallography Open Database and relaxing it with the learned potential PET-OMat"}, "ground_state": {"method": "r²SCAN", "program": "dft", "energy_above_hull_meV_per_atom": 0, "magnetic_order": "none"}, "notes_on_the_results": {"notes": ["Two bands meet at the conduction bottom, to within 5 meV."]}, "run_times": {"this_property": ["r²SCAN single point with band energies, 3 runs (13 atoms, 49 k-points): from 6 s (bands at 19 k-points) to 8 s (bands at 32 k-points) on 4 vCPUs (Intel Xeon), summing to 21 s.", "r²SCAN single point with band energies, 4 runs (13 atoms, 49 k-points): from 8 s (bands at 261 k-points) to 18 s (bands at 320 k-points) on 16 vCPUs (Intel Xeon), summing to 43 s.", "BoltzTraP2, band interpolation and Boltzmann transport (13 atoms, 6 bands, 488 irreducible k-points): 18 s on 4 vCPUs (AMD EPYC).", "Together these used 14 vCPU-minutes."]}}